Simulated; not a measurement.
{"formula": "C8H10O5", "space_group": "P2_1", "property": "band gap under pressure", "method": {"name": "r²SCAN+rVV10, from cells of slightly less and more volume with the shape and atoms relaxed, at 0 K", "program": "dft", "known_error": "In our tests of r²SCAN on nine mostly stiff crystals without moments, the gap's dE/d ln V was on average 1.0 eV from the measured one and its dE/dP 7 meV per GPa, though a soft crystal's error per GPa can be many times that."}, "notes": ["Its molecules, chains or layers are only weakly bound to one another, so the modulus, and any slope per GPa, is rough.", "The remaining notes are on the crystal's structure and ground state.", "In a crystal of molecules, the gap in r²SCAN+rVV10 was typically 35 to 45% narrower than by G₀W₀ in our tests."], "structure": {"cell": {"a": 8.519, "b": 4.444, "c": 10.851, "beta": 112.73}, "sites": [["C", "2a", 0.0001, 0, 0.1738], ["C", "2a", 0.0128, 0.5883, 0.6971], ["C", "2a", 0.1573, 0.4268, 0.9393], ["C", "2a", 0.1514, 0.4172, 0.6701], ["C", "2a", 0.3164, 0.416, 0.9165], ["C", "2a", 0.3147, 0.4047, 0.7925], ["C", "2a", 0.4047, 0.5354, 0.3449], ["C", "2a", 0.4759, 0.3312, 0.7775], ["H", "2a", 0.0465, 0.8275, 0.7076], ["H", "2a", 0.1041, 0.0996, 0.1538], ["H", "2a", 0.1062, 0.1867, 0.641], ["H", "2a", 0.1514, 0.8892, 0.4683], ["H", "2a", 0.1639, 0.4726, 0.039], ["H", "2a", 0.1823, 0.3819, 0.503], ["H", "2a", 0.3397, 0.3762, 0.2651], ["H", "2a", 0.3192, 0.7184, 0.3442], ["H", "2a", 0.4357, 0.3961, 1.0021], ["H", "2a", 0.4521, 0.4203, 0.4407], ["O", "2a", 0.0346, 0.1937, 0.8684], ["O", "2a", 0.1484, 0.0648, 0.4125], ["O", "2a", 0.1749, 0.5522, 0.5592], ["O", "2a", 0.3828, 0.9073, 0.1465], ["O", "2a", 0.4467, 0.1515, 0.6715]], "relaxed_in": "r²SCAN+rVV10", "starting_structure": "a measured one from the Crystallography Open Database"}, "values": {"gap_slope_with_pressure_meV_per_GPa": -97.2, "gap_slope_with_log_volume_eV": 1.59, "least_direct_gap_slope_with_log_volume_eV": 1.07, "hydrostatic_bulk_modulus_GPa": 16.3}, "ground_state": {"method": "r²SCAN+rVV10", "program": "dft", "energy_above_hull_meV_per_atom": 297, "band_gap_eV": 3.87, "magnetic_order": "none"}, "notes_on_the_results": {"notes": ["With 2% less and more volume (steps of 0.02 in ln V), and the shape and atoms relaxed, the pressure changes by +0.36 and −0.30 GPa, which is a bulk modulus of 16.3 GPa. Each 1% of volume changes a by 0.27%, b by 0.37% and c by 0.32%, and the angles too.", "The r²SCAN+rVV10 gap changes by −32 meV when squeezed and by +31 meV when stretched, so dE/d ln V is 1.59 eV and dE/dP is −97.2 meV per GPa.", "The least direct gap changes by −21 meV when squeezed and by +22 meV when stretched, so its dE/d ln V is 1.07 eV and its dE/dP is −65.4 meV per GPa.", "The remaining notes are on the crystal's structure and ground state.", "Its volume ends 6% smaller than in the measured structure from which it began. The calculation leaves out thermal and zero-point expansion."]}, "run_times": {"this_property": ["r²SCAN+rVV10 relaxation in a fixed cell, 9 runs (46 atoms, 120 k-points): from 33 s (1 step) to 2.7 min (12 steps) on 16 vCPUs, summing to 13 min.", "r²SCAN+rVV10 single point with band energies, 3 runs (46 atoms, 32 k-points): from 17 s (bands at 60 k-points) to 29 s (bands at 37 k-points) on 16 vCPUs (Intel Xeon), summing to 72 s.", "Together these used 3.7 vCPU-hours."]}}